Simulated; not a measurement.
{"formula": "KBH4", "space_group": "R-3m", "property": "orbital make-up of the electronic states", "method": {"name": "r²SCAN, with Löwdin's projections of the states", "program": "our DFT code", "known_error": "In our tests on 61 crystals, our DFT code and VASP agreed within 0.05 eV on a centre and 1 point on a share nine times in ten, but another choice of orbitals often changes a share by 10 to 60% of itself, and typically moves a centre by 0.1 eV, or by 0.3 for an early metal's d and 0.7 for a metal's p."}, "notes": ["Our DFT code projects the states on free atoms' orbitals, made orthogonal by Löwdin's method, and our own script averages over energy, so counts and shares are approximate.", "A shell's centre is the mean energy of the middle 80% of its filled states, over all its element's atoms, and its marks are the means around their 10% and 90% points. Its count includes its share of the bonds, so a formally empty shell has one too.", "Energies are from the valence-band top, and states are counted down to −12 eV, or −17 for K 3p and B 2p. A shell may have gaps between its marks, so its centre is a mean and needn't be a level. Weight in a distant band can pull a mark far out, and the centre too.", "The shares of the highest filled and the lowest empty state are means over any states that are degenerate with them. Those within 0.3 eV can differ, since a flatter band nearby can outweigh that state.", "The remaining notes are on the crystal's structure and ground state.", "The gap in r²SCAN is typically 20 to 30% too narrow, by our tests."], "caution": "Some of these results are doubtful; see the notes after them.", "structure": {"cell": {"a": 4.725, "c": 22.256}, "sites": [["K", "3a", 0, 0, 0], ["K", "3b", 0, 0, 0.5], ["B", "6c", 0, 0, 0.2487], ["H", "6c", 0, 0, 0.1937], ["H", "18h", 0.1407, 0.8593, 0.2672]], "relaxed_in": "r²SCAN", "starting_structure": "a calculated one from the Alexandria database"}, "values": {"filled_shells": {"K 3p": {"electrons_per_atom": 6.0, "centre_eV": -10.79, "lower_mark_eV": -10.9, "upper_mark_eV": -10.7}, "B 2p": {"electrons_per_atom": 2.9, "centre_eV": -0.56, "lower_mark_eV": -1.1, "upper_mark_eV": -0.2}, "H 1s": {"electrons_per_atom": 1.0, "centre_eV": -1.74, "lower_mark_eV": -5.8, "upper_mark_eV": -0.2}}, "shares_within_0.3_eV_of_the_valence_band_top_percent": {"H 1s": 50, "B 2p": 49, "the rest": 1}, "shares_within_0.3_eV_of_the_conduction_band_bottom_percent": {"B 2p": 29, "H 1s": 24, "the rest": 47}, "shares_of_the_highest_filled_state_percent": {"H 1s": 51, "B 2p": 48, "the rest": 1}, "shares_of_the_lowest_empty_state_percent": {"B 2p": 30, "H 1s": 25, "the rest": 46}}, "ground_state": {"method": "r²SCAN", "program": "our DFT code", "energy_above_hull_meV_per_atom": 0, "magnetic_order": "none"}, "notes_on_the_results": {"notes": ["The highest energy at which K 3p holds most of the states is −10.67 eV, and the next band begins 4.30 eV above that.", "The rest of the states lies in shells that aren't named, such as most elements' outer s, or in no orbital, as between the atoms. At the conduction-band bottom it is so large that the named shells are a poor description. Most metals' empty p shells aren't projected on, so their neighbours' counts and shares take in part of that weight."]}, "run_times": {"this_property": ["Our DFT code, r²SCAN single point with density of states (12 atoms, 6×6×6 k-mesh, 14×14×14 k-mesh for the density of states): 15 s on 16 vCPUs (Intel Xeon)."]}}